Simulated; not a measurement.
{"formula": "NaSr2AlP3", "space_group": "C2/m", "property": "refractive index and optical absorption", "method": {"name": "r²SCAN by independent particles, moved to HSE06's gap, without excitons, local fields, phonons or spin–orbit coupling", "program": "dft", "known_error": "In our tests on 54 crystals with direct gaps over 1.2 eV, it missed the refractive index measured below the gap by 3% on average, while Abbe numbers were about a quarter too high, and absorption near the edge was often only half the measured."}, "notes": ["Local fields, which are strong in a molecule or a molecular ion, would lower the index most along its bonds, and can halve the birefringence.", "Coordinates of k are in the reciprocal axes of the conventional cell."], "caution": "Some of these results are doubtful; see the notes after them.", "values": {"refractive_index_at_long_wavelengths": 2.67, "electronic_permittivity": 7.14, "refractive_index_at_589_nm": 3.0, "refractive_index_at_589_nm_by_polarisation": {"along b": 2.91, "at 13° from c": 2.93, "at 30° from a": 3.15}, "birefringence_at_long_wavelengths": 0.144, "birefringence_at_589_nm": 0.236, "abbe_number": null, "onset_of_direct_absorption_at_1_per_μm_eV": 2.03, "onset_above_band_gap_eV": 1.05, "onset_of_direct_absorption_at_10_per_μm_eV": 2.95, "direct_absorption_at_589_nm_per_μm": 1.4, "efficiency_of_an_ideal_solar_cell_0.5_μm_thick_by_direct_absorption_percent": 13.3}, "structure": {"cell": {"a": 13.441, "b": 9.062, "c": 11.541, "beta": 107}, "sites": [["Na", "4g", 0, 0.1967, 0], ["Na", "4i", 0.146, 0, 0.2347], ["Sr", "4e", 0.25, 0.25, 0], ["Sr", "4f", 0.25, 0.25, 0.5], ["Sr", "8j", 0.0297, 0.278, 0.6859], ["Al", "4i", 0.1973, 0, 0.7329], ["Al", "4i", 0.4094, 0, 0.8827], ["P", "4i", 0.0868, 0, 0.5123], ["P", "4i", 0.0896, 0, 0.8618], ["P", "4i", 0.4107, 0, 0.0942], ["P", "4i", 0.4126, 0, 0.4868], ["P", "8j", 0.1839, 0.2959, 0.2279]], "relaxed_in": "r²SCAN", "starting_structure": "a calculated one from the Materials Project"}, "ground_state": {"method": "r²SCAN", "program": "dft", "energy_above_hull_meV_per_atom": 0, "magnetic_order": "none"}, "notes_on_the_results": {"notes": ["Every transition is moved up by 0.42 eV, which makes the least direct gap 0.98 eV, as in HSE06. That is also its band gap.", "The transition across r²SCAN's least direct gap, at the zone-boundary point k = (1, 0, 0), is weak: its Kane energy 2|p|²/m is 0.02 eV, as a mean over polarisations. The first transition at that point whose mean Kane energy is 1 eV or more lies 2.45 eV higher.", "Direct absorption that is under 1 per μm, but can still matter in a thick piece, begins at the least direct gap of 0.98 eV.", "Some polarisation reaches 1 per μm at 1.90 eV, and at 2.15 eV all of them do, a spread of 0.26 eV. The first polarisation lies along b and the last at 23° from a, 90° apart.", "Up to 8 eV, the mean ε₂, smoothed, has a peak of 12 at 4.7 eV.", "Light of 589 nm lies above the direct gap, so the index there is the real part of a complex one, which we haven't tested and which can change fast with the wavelength. The mean index rises by 0.2752 from 656 to 486 nm, for an Abbe number of 7.3, which doesn't count, since the crystal absorbs at or near those wavelengths.", "Sunlight (AM1.5G) offers 49.6 mA/cm² above the band gap of 0.98 eV, of which a film 500 nm thick on a mirror, with no reflection at its front, absorbs 21.7. With only the radiative loss of a perfect absorber with that gap, a film's efficiency would be 13.3%.", "The onsets share the error of HSE06's gap. In our tests on 27 semiconductors to which it gave under 1 eV, HSE06 missed the measured gap by 0.2 eV on average.", "The remaining notes are on the crystal's structure and ground state.", "At its size, the gap in r²SCAN is typically 20 to 40% too narrow, by our tests, and can be under half the real one."]}, "run_times": {"this_property": ["HSE06 single point with band energies (28 atoms, 18 k-points, bands at 4 k-points): 29 s on 32 vCPUs (AMD EPYC).", "r²SCAN single point with independent-particle optics, 2 runs (28 atoms, 48 k-points): 21 s (1 k-point for the optics, 81 empty bands) and 8.8 min (163 empty bands) on 16 vCPUs (AMD EPYC).", "Together these used 2.7 vCPU-hours."]}}